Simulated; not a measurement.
{"formula": "SrGa2Sb2O7", "space_group": "R32", "property": "spin–orbit splittings at the band edges", "method": {"name": "r²SCAN with spin–orbit coupling", "program": "dft", "known_error": "In our tests on 11 semiconductors with no atom heavier than tellurium, r²SCAN's split-off energies were typically 5% under the measured ones (in Carrier and Wei, arXiv:cond-mat/0403409), while its gaps are usually too narrow, and its spin splittings have had only one test against measurement (Sakano et al., arXiv:1205.3005)."}, "notes": ["The bands, and so the gap, were made self-consistent with spin–orbit coupling, with no atom moved.", "Coordinates of k are in the reciprocal axes of the conventional cell.", "The remaining notes are on the crystal's structure and ground state.", "The gap in r²SCAN is typically 20 to 30% too narrow, by our tests."], "structure": {"cell": {"a": 5.422, "c": 23.914}, "sites": [["Sr", "3a", 0, 0, 0], ["Ga", "6c", 0, 0, 0.4249], ["Sb", "6c", 0, 0, 0.2232], ["O", "3b", 0, 0, 0.5], ["O", "18f", 0.0102, 0.6267, 0.9343]], "relaxed_in": "r²SCAN", "starting_structure": "a calculated one, made by putting other elements into a structure from the Materials Project or the Crystallography Open Database and relaxing it with the learned potential PET-OMat"}, "values": {"r²SCAN_gap_without_the_coupling_eV": 3.63, "r²SCAN_gap_with_the_coupling_eV": 3.61, "valence_top_at": "Γ", "conduction_bottom_at": "near k = (0.33, 0.34, 0.22)", "valence_spin_splitting_meV": 0, "valence_spin_splitting_coefficient_α_eV_Å": "under 0.05", "conduction_spin_splitting_meV": 5}, "ground_state": {"method": "r²SCAN", "program": "dft", "energy_above_hull_meV_per_atom": 32, "magnetic_order": "none"}, "notes_on_the_results": {"notes": ["Without the coupling, neither edge is a threefold level that lies clear of the other bands, so no split-off energy is given.", "Spins at the valence edge: the band's two branches lie within 1 meV of each other. Near Γ they have no splitting that is linear in k, or one with a coefficient under 0.05 eV Å. The fit gives about 0.014, which is too small to be resolved here.", "Spins at the conduction edge: the band's two branches lie 5.3 meV apart. The edge is a valley away from the k-points at which time reversal makes them meet, so it has no linear coefficient."]}, "run_times": {"this_property": ["r²SCAN+SOC single point with band energies (12 atoms, 49 k-points, with a search for the band edges over many further k-points): 31 s on 16 vCPUs (AMD EPYC)."]}}